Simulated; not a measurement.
{"formula": "SrAg2Si2", "space_group": "I4/mmm", "property": "orbital make-up of the electronic states", "method": {"name": "r²SCAN, with Löwdin's projections of the states", "program": "our DFT code", "known_error": "In our tests on 61 crystals, our DFT code and VASP agreed within 0.05 eV on a centre and 1 point on a share nine times in ten, but another choice of orbitals often changes a share by 10 to 60% of itself, and typically moves a centre by 0.1 eV, or by 0.3 for an early metal's d and 0.7 for a metal's p."}, "notes": ["Our DFT code projects the states on free atoms' orbitals, made orthogonal by Löwdin's method, and our own script averages over energy, so counts and shares are approximate.", "A shell's centre is the mean energy of the middle 80% of its filled states, over all its element's atoms, and its marks are the means around their 10% and 90% points. Its count includes its share of the bonds, so a formally empty shell has one too.", "Energies are from the Fermi level, and states are counted down to −12 eV, or −17 for Si 3p. A shell may have gaps between its marks, so its centre is a mean and needn't be a level. Weight in a distant band can pull a mark far out, and the centre too.", "Densities of states are of both spins, and are converged to about 5%, except beside narrow peaks and in dips. Those at the Fermi level are averaged over about 0.1 eV, so beside a steep edge they take in its tail.", "The rest of the states lies in shells that aren't named, such as most elements' outer s, or in no orbital, as between the atoms. Most metals' empty p shells aren't projected on, so their neighbours' counts and shares take in part of that weight.", "The empty d shell of Sr is projected on for the shares, and not for the counts.", "The d shell of Sr is wide enough to take in part of the neighbours' states, so its weight at the Fermi level can be too high."], "values": {"filled_shells": {"Ag 4d": {"electrons_per_atom": 9.8, "centre_eV": -5.24, "lower_mark_eV": -6.2, "upper_mark_eV": -4.0}, "Si 3p": {"electrons_per_atom": 3.4, "centre_eV": -2.79, "lower_mark_eV": -6.3, "upper_mark_eV": -0.6}}, "states_at_the_fermi_level_per_eV_per_atom": 0.28, "mean_states_per_eV_per_atom_in_ranges_from_the_fermi_level": {"−1.5 to 0 eV": 0.46, "−0.3 to 0 eV": 0.29, "0 to 0.3 eV": 0.28, "0 to 1.5 eV": 0.22}, "shares_at_the_fermi_level_percent": {"Si 3p": 56, "Sr 4d": 19, "Ag 4d": 10, "the rest": 15}, "states_at_the_fermi_level_per_eV_per_atom_of_its_element": {"Sr 4d": 0.26, "Ag 4d": 0.069, "Si 3p": 0.39}}, "structure": {"cell": {"a": 4.386, "c": 10.506}, "sites": [["Sr", "2a", 0, 0, 0], ["Ag", "4d", 0, 0.5, 0.25], ["Si", "4e", 0, 0, 0.3891]], "relaxed_in": "r²SCAN", "starting_structure": "a measured one from the Crystallography Open Database"}, "ground_state": {"method": "r²SCAN", "program": "our DFT code", "energy_above_hull_meV_per_atom": 9, "magnetic_order": "none"}, "notes_on_the_results": {"notes": ["Within 1.5 eV of the Fermi level the density of states, per eV and atom and averaged over about 0.1 eV, is highest (0.65) at −0.95 eV. It stays above half of that from −2.58 to −0.33 eV. Within 1.5 eV of the Fermi level it is lowest (0.15) at the upper end of that range."]}, "run_times": {"this_property": ["Our DFT code, r²SCAN single point with density of states, 2 runs (5 atoms, 9×9×9 k-mesh, 16×16×16 k-mesh for the density of states): 23 to 26 s each on 4 vCPUs (AMD EPYC).", "Of these, the runs added for the analysis of the shells used 1.7 vCPU-minutes.", "Of these, the runs added for the analysis of the Fermi level used 92 vCPU-seconds."]}}